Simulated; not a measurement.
{"formula": "MnNiSb4", "space_group": "P2/m", "property": "altermagnetism and spin splitting", "method": {"name": "r²SCAN", "program": "dft", "known_error": "Its classing of a given order agreed with a second analysis for all 137 antiferromagnets in our tests, so it is as sure as the calculated order and structure."}, "notes": ["These values belong to the calculated collinear order, which may well not be the real one, and another order would have others.", "The values leave out spin–orbit coupling.", "The remaining notes are on the crystal's structure and ground state.", "r²SCAN can give a metal moments that are too large, or that the real one lacks, and can choose the wrong order."], "structure": {"cell": {"a": 5.452, "b": 3.818, "c": 6.527, "beta": 90.18}, "sites": [["Mn", "1a", 0, 0, 0], ["Ni", "1h", 0.5, 0.5, 0.5], ["Sb", "2m", 0.2175, 0, 0.3742], ["Sb", "2n", 0.3036, 0.5, 0.852]], "relaxed_in": "r²SCAN", "starting_structure": "a calculated one from the Open Quantum Materials Database"}, "values": {"is_altermagnet": false, "largest_spin_moment_within_a_sphere_μB": 3.47}, "ground_state": {"method": "r²SCAN", "program": "dft", "energy_above_hull_meV_per_atom": 51, "magnetic_order": "antiferromagnetic"}, "notes_on_the_results": {"notes": ["In the calculated order, spins are parallel out to 3.82 Å, and opposed in all of the Mn–Mn pairs at 5.45 Å and in all at 6.53 Å. The real crystal's pattern can be another.", "It isn't an altermagnet, since a translation takes one spin's atoms to the other's, which makes the two spins' bands the same at every k-point. None of the orders that were searched is one."]}}